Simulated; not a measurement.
{"series": "A free film of monoclinic (P2₁/c) HfO2 with (011) faces, 8 layers of cations thick, bare", "what_changes": "the strain", "about": "These values are gathered from the members' own records, and the series may have further members that aren't given here. A pair of members is compared in the methods that have both. The methods disagree on it if two put it in opposite orders, each by more than any stated margin, and it's otherwise too close to tell if one is within that margin. Signs are counted likewise. A percentage is null where the mean size is within the margin. Agreement between methods doesn't show that they're right.", "quantities": [{"quantity": "the mean surface energy of its two faces, in J/m²", "methods_and_checks": ["Single points, in VASP unless another code is named, on r²SCAN+rVV10 structures that the learned potential PET-MAD searched, at 0 K with static nuclei. One-shot HSE06 is HSE06's energy and levels on r²SCAN+rVV10's orbitals, without self-consistency. r²SCAN+rVV10's bare surface energies, as means over Wulff shapes, against 17 measured on oxides, nearly all by calorimetry on powders: 28% off on average (our mark is 25%), and 7 are too large in size; the changes between them are 79% off (mark 50%), and 37 of 49 go the right way. This missed our marks. The measurements disagree too: monoclinic ZrO2 has 3.45 J/m² by its heat of solution (Radha et al., 2009), and 1.93 by that of adsorbing water (Drazin and Castro, 2015). r²SCAN+rVV10's shifts of the outer atoms, against 18 from diffraction on TiO2, Al2O3, MgO and ZnO: 64% off on average (our mark is 40%), and 12 are too large in size; 16 of 18 have the right sign. This missed our marks. A search with twice the effort, from another seed, found a lower form, by over 0.02 J/m², in 0 of 40 bare films that keep their phase. The largest gain was 0.00 J/m², or 0% of their mean surface energy. The records give the forms so found, but a film with no such start may have missed as much."], "members": [{"member": "at -3% biaxial strain", "r²SCAN+rVV10": 1.985, "r²SCAN": 1.728, "PBEsol": 1.618, "LDA": 1.894, "one-shot HSE06": 1.594, "HSE06": 1.59}, {"member": "at -1.5% biaxial strain", "r²SCAN+rVV10": 2.025, "r²SCAN": 1.78, "PBEsol": 1.666, "LDA": 1.917, "one-shot HSE06": 1.647, "HSE06": 1.643}, {"member": "at its crystal's own lattice", "r²SCAN+rVV10": 1.984, "r²SCAN": 1.752, "PBEsol": 1.634, "LDA": 1.832, "one-shot HSE06": 1.614, "HSE06": 1.61}, {"member": "at +1.5% biaxial strain", "r²SCAN+rVV10": 1.915, "r²SCAN": 1.687, "PBEsol": 1.573, "LDA": 1.758, "one-shot HSE06": 1.545, "HSE06": 1.54}, {"member": "at +3% biaxial strain", "r²SCAN+rVV10": 1.835, "r²SCAN": 1.613, "PBEsol": 1.504, "LDA": 1.682, "one-shot HSE06": 1.47, "HSE06": 1.465, "PBEsol in Quantum ESPRESSO": 1.485}, {"member": "with its lattice free", "r²SCAN+rVV10": 1.96, "r²SCAN": 1.727, "PBEsol": 1.612, "LDA": 1.809, "one-shot HSE06": 1.588, "HSE06": 1.583}], "agreement": {"margin": 0.02, "all methods": {"on_each_member's_sign": {"agree": 6, "disagree": 0}, "on_each_pair's_order": {"agree": 13, "disagree": 1, "too_close_to_tell": 1}}, "r²SCAN against r²SCAN+rVV10": {"on_each_member's_sign": {"agree": 6, "disagree": 0}, "on_each_pair's_order": {"agree": 13, "disagree": 0, "too_close_to_tell": 2}, "mean_difference": -0.236, "mean_absolute_difference_as_percent_of_the_mean_size": 12.1, "mean_absolute_difference_in_changes_between_members_as_percent_of_their_mean_size": 19.2}, "PBEsol against r²SCAN+rVV10": {"on_each_member's_sign": {"agree": 6, "disagree": 0}, "on_each_pair's_order": {"agree": 13, "disagree": 0, "too_close_to_tell": 2}, "mean_difference": -0.349, "mean_absolute_difference_as_percent_of_the_mean_size": 17.9, "mean_absolute_difference_in_changes_between_members_as_percent_of_their_mean_size": 19.7}, "LDA against r²SCAN+rVV10": {"on_each_member's_sign": {"agree": 6, "disagree": 0}, "on_each_pair's_order": {"agree": 14, "disagree": 0, "too_close_to_tell": 1}, "mean_difference": -0.135, "mean_absolute_difference_as_percent_of_the_mean_size": 6.9, "mean_absolute_difference_in_changes_between_members_as_percent_of_their_mean_size": 39.4}, "one-shot HSE06 against r²SCAN+rVV10": {"on_each_member's_sign": {"agree": 6, "disagree": 0}, "on_each_pair's_order": {"agree": 13, "disagree": 0, "too_close_to_tell": 2}, "mean_difference": -0.374, "mean_absolute_difference_as_percent_of_the_mean_size": 19.2, "mean_absolute_difference_in_changes_between_members_as_percent_of_their_mean_size": 13.2}, "HSE06 against r²SCAN+rVV10": {"on_each_member's_sign": {"agree": 6, "disagree": 0}, "on_each_pair's_order": {"agree": 13, "disagree": 0, "too_close_to_tell": 2}, "mean_difference": -0.379, "mean_absolute_difference_as_percent_of_the_mean_size": 19.4, "mean_absolute_difference_in_changes_between_members_as_percent_of_their_mean_size": 12.8}}}, {"quantity": "the film's energy over the compound's usual crystal, in meV per cation", "methods_and_checks": ["Single points, in VASP unless another code is named, on r²SCAN+rVV10 structures that the learned potential PET-MAD searched, at 0 K with static nuclei. One-shot HSE06 is HSE06's energy and levels on r²SCAN+rVV10's orbitals, without self-consistency. r²SCAN+rVV10's bare surface energies, as means over Wulff shapes, against 17 measured on oxides, nearly all by calorimetry on powders: 28% off on average (our mark is 25%), and 7 are too large in size; the changes between them are 79% off (mark 50%), and 37 of 49 go the right way. This missed our marks. The measurements disagree too: monoclinic ZrO2 has 3.45 J/m² by its heat of solution (Radha et al., 2009), and 1.93 by that of adsorbing water (Drazin and Castro, 2015). r²SCAN+rVV10's shifts of the outer atoms, against 18 from diffraction on TiO2, Al2O3, MgO and ZnO: 64% off on average (our mark is 40%), and 12 are too large in size; 16 of 18 have the right sign. This missed our marks. A search with twice the effort, from another seed, found a lower form, by over 0.02 J/m², in 0 of 40 bare films that keep their phase. The largest gain was 0.00 J/m², or 0% of their mean surface energy. The records give the forms so found, but a film with no such start may have missed as much."], "members": [{"member": "at -3% biaxial strain", "r²SCAN+rVV10": 612.9, "r²SCAN": 558.1, "PBEsol": 513.2, "LDA": 554.3, "one-shot HSE06": 519.4, "HSE06": 518.7}, {"member": "at -1.5% biaxial strain", "r²SCAN+rVV10": 588.2, "r²SCAN": 526.9, "PBEsol": 488.5, "LDA": 542.0, "one-shot HSE06": 488.6, "HSE06": 487.8}, {"member": "at its crystal's own lattice", "r²SCAN+rVV10": 576.9, "r²SCAN": 509.5, "PBEsol": 475.2, "LDA": 532.8, "one-shot HSE06": 469.5, "HSE06": 468.1}, {"member": "at +1.5% biaxial strain", "r²SCAN+rVV10": 589.7, "r²SCAN": 514.3, "PBEsol": 484.6, "LDA": 557.3, "one-shot HSE06": 472.4, "HSE06": 470.8}, {"member": "at +3% biaxial strain", "r²SCAN+rVV10": 628.5, "r²SCAN": 546.7, "PBEsol": 520.1, "LDA": 610.0, "one-shot HSE06": 504.4, "HSE06": 502.8}, {"member": "with its lattice free", "r²SCAN+rVV10": 570.0, "r²SCAN": 502.3, "PBEsol": 468.8, "LDA": 526.2, "one-shot HSE06": 461.8, "HSE06": 460.4}], "agreement": {"margin": 3.0, "all methods": {"on_each_member's_sign": {"agree": 6, "disagree": 0}, "on_each_pair's_order": {"agree": 11, "disagree": 2, "too_close_to_tell": 2}}, "r²SCAN against r²SCAN+rVV10": {"on_each_member's_sign": {"agree": 6, "disagree": 0}, "on_each_pair's_order": {"agree": 13, "disagree": 1, "too_close_to_tell": 1}, "mean_difference": -68.1, "mean_absolute_difference_as_percent_of_the_mean_size": 11.5, "mean_absolute_difference_in_changes_between_members_as_percent_of_their_mean_size": 44.2}, "PBEsol against r²SCAN+rVV10": {"on_each_member's_sign": {"agree": 6, "disagree": 0}, "on_each_pair's_order": {"agree": 14, "disagree": 0, "too_close_to_tell": 1}, "mean_difference": -103.0, "mean_absolute_difference_as_percent_of_the_mean_size": 17.3, "mean_absolute_difference_in_changes_between_members_as_percent_of_their_mean_size": 15.0}, "LDA against r²SCAN+rVV10": {"on_each_member's_sign": {"agree": 6, "disagree": 0}, "on_each_pair's_order": {"agree": 13, "disagree": 0, "too_close_to_tell": 2}, "mean_difference": -40.6, "mean_absolute_difference_as_percent_of_the_mean_size": 6.8, "mean_absolute_difference_in_changes_between_members_as_percent_of_their_mean_size": 60.2}, "one-shot HSE06 against r²SCAN+rVV10": {"on_each_member's_sign": {"agree": 6, "disagree": 0}, "on_each_pair's_order": {"agree": 12, "disagree": 1, "too_close_to_tell": 2}, "mean_difference": -108.0, "mean_absolute_difference_as_percent_of_the_mean_size": 18.2, "mean_absolute_difference_in_changes_between_members_as_percent_of_their_mean_size": 51.5}, "HSE06 against r²SCAN+rVV10": {"on_each_member's_sign": {"agree": 6, "disagree": 0}, "on_each_pair's_order": {"agree": 12, "disagree": 1, "too_close_to_tell": 2}, "mean_difference": -110.0, "mean_absolute_difference_as_percent_of_the_mean_size": 18.4, "mean_absolute_difference_in_changes_between_members_as_percent_of_their_mean_size": 53.2}}}, {"quantity": "the film's gap, in eV", "methods_and_checks": ["Single points, in VASP unless another code is named, on r²SCAN+rVV10 structures that the learned potential PET-MAD searched, at 0 K with static nuclei. One-shot HSE06 is HSE06's energy and levels on r²SCAN+rVV10's orbitals, without self-consistency. The crystals' ionisation energies in HSE06, one-shot or self-consistent, against 9 from photoemission on oxides and GaN: 7% off on average (our mark is 10%), and 3 are too large in size; the changes between them are 71% off (mark 50%), and 24 of 27 go the right way. This missed our marks. A search with twice the effort, from another seed, found a lower form, by over 0.02 J/m², in 0 of 40 bare films that keep their phase. The largest gain was 0.00 J/m², or 0% of their mean surface energy. The records give the forms so found, but a film with no such start may have missed as much. One-shot gaps are wider than self-consistent ones by 10% in TiO2, 32% in CeO2, and within 5% of them in our other compounds that had both."], "members": [{"member": "at -3% biaxial strain", "r²SCAN+rVV10": 4.64, "one-shot HSE06": 5.87, "HSE06": 5.77}, {"member": "at -1.5% biaxial strain", "r²SCAN+rVV10": 4.57, "one-shot HSE06": 5.79, "HSE06": 5.68}, {"member": "at its crystal's own lattice", "r²SCAN+rVV10": 4.5, "one-shot HSE06": 5.5, "HSE06": 5.37}, {"member": "at +1.5% biaxial strain", "r²SCAN+rVV10": 4.41, "one-shot HSE06": 5.41, "HSE06": 5.27}, {"member": "at +3% biaxial strain", "r²SCAN+rVV10": 4.43, "one-shot HSE06": 5.44, "HSE06": 5.3}, {"member": "with its lattice free", "r²SCAN+rVV10": 4.53, "one-shot HSE06": 5.53, "HSE06": 5.4}], "agreement": {"margin": 0.05, "all methods": {"on_each_member's_sign": {"agree": 6, "disagree": 0}, "on_each_pair's_order": {"agree": 12, "disagree": 0, "too_close_to_tell": 3}}, "one-shot HSE06 against r²SCAN+rVV10": {"on_each_member's_sign": {"agree": 6, "disagree": 0}, "on_each_pair's_order": {"agree": 12, "disagree": 0, "too_close_to_tell": 3}, "mean_difference": 1.08, "mean_absolute_difference_as_percent_of_the_mean_size": 23.9, "mean_absolute_difference_in_changes_between_members_as_percent_of_their_mean_size": 113.8}, "HSE06 against r²SCAN+rVV10": {"on_each_member's_sign": {"agree": 6, "disagree": 0}, "on_each_pair's_order": {"agree": 12, "disagree": 0, "too_close_to_tell": 3}, "mean_difference": 0.952, "mean_absolute_difference_as_percent_of_the_mean_size": 21.1, "mean_absolute_difference_in_changes_between_members_as_percent_of_their_mean_size": 129.4}}}, {"quantity": "the crystal's ionisation energy through the film's faces, as their mean, in eV", "methods_and_checks": ["Single points, in VASP unless another code is named, on r²SCAN+rVV10 structures that the learned potential PET-MAD searched, at 0 K with static nuclei. One-shot HSE06 is HSE06's energy and levels on r²SCAN+rVV10's orbitals, without self-consistency. The crystals' ionisation energies in HSE06, one-shot or self-consistent, against 9 from photoemission on oxides and GaN: 7% off on average (our mark is 10%), and 3 are too large in size; the changes between them are 71% off (mark 50%), and 24 of 27 go the right way. This missed our marks. A search with twice the effort, from another seed, found a lower form, by over 0.02 J/m², in 0 of 40 bare films that keep their phase. The largest gain was 0.00 J/m², or 0% of their mean surface energy. The records give the forms so found, but a film with no such start may have missed as much. One-shot gaps are wider than self-consistent ones by 10% in TiO2, 32% in CeO2, and within 5% of them in our other compounds that had both."], "members": [{"member": "at -3% biaxial strain", "r²SCAN+rVV10": 7.65, "one-shot HSE06": 8.38, "HSE06": 8.38}, {"member": "at -1.5% biaxial strain", "r²SCAN+rVV10": 7.25, "one-shot HSE06": 7.99, "HSE06": 7.96}, {"member": "at its crystal's own lattice", "r²SCAN+rVV10": 6.36, "one-shot HSE06": 7.1, "HSE06": 7.02}, {"member": "at +1.5% biaxial strain", "r²SCAN+rVV10": 6.25, "one-shot HSE06": 6.98, "HSE06": 6.91}, {"member": "at +3% biaxial strain", "r²SCAN+rVV10": 6.26, "one-shot HSE06": 6.99, "HSE06": 6.92}, {"member": "with its lattice free", "r²SCAN+rVV10": 6.44, "one-shot HSE06": 7.18, "HSE06": 7.11}], "agreement": {"margin": 0.05, "all methods": {"on_each_member's_sign": {"agree": 6, "disagree": 0}, "on_each_pair's_order": {"agree": 14, "disagree": 0, "too_close_to_tell": 1}}, "one-shot HSE06 against r²SCAN+rVV10": {"on_each_member's_sign": {"agree": 6, "disagree": 0}, "on_each_pair's_order": {"agree": 14, "disagree": 0, "too_close_to_tell": 1}, "mean_difference": 0.735, "mean_absolute_difference_as_percent_of_the_mean_size": 11.0, "mean_absolute_difference_in_changes_between_members_as_percent_of_their_mean_size": 0.9}, "HSE06 against r²SCAN+rVV10": {"on_each_member's_sign": {"agree": 6, "disagree": 0}, "on_each_pair's_order": {"agree": 14, "disagree": 0, "too_close_to_tell": 1}, "mean_difference": 0.682, "mean_absolute_difference_as_percent_of_the_mean_size": 10.2, "mean_absolute_difference_in_changes_between_members_as_percent_of_their_mean_size": 5.1}}}, {"quantity": "the mean surface stress, in N/m", "methods_and_checks": ["Single points, in VASP unless another code is named, on r²SCAN+rVV10 structures that the learned potential PET-MAD searched, at 0 K with static nuclei. One-shot HSE06 is HSE06's energy and levels on r²SCAN+rVV10's orbitals, without self-consistency. It hasn't been checked against measurements. A search with twice the effort, from another seed, found a lower form, by over 0.02 J/m², in 0 of 40 bare films that keep their phase. The largest gain was 0.00 J/m², or 0% of their mean surface energy. The records give the forms so found, but a film with no such start may have missed as much."], "members": [{"member": "at -3% biaxial strain", "r²SCAN+rVV10": 3.77}, {"member": "at -1.5% biaxial strain", "r²SCAN+rVV10": 2.65}, {"member": "at its crystal's own lattice", "r²SCAN+rVV10": 0.19}, {"member": "at +1.5% biaxial strain", "r²SCAN+rVV10": -0.66}, {"member": "at +3% biaxial strain", "r²SCAN+rVV10": -1.05}]}]}